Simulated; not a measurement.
{"formula": "Tl2SeO4", "space_group": "Pnma", "property": "effective masses", "method": {"name": "r²SCAN without spin–orbit coupling or phonons, as the bare bands' conductivity masses, averaged over each edge's carriers at 300 K", "program": "The DFT code and BoltzTraP2 26.3.1", "known_error": "Our tests don't cover masses that fail their checks, or that are from a gap under 0.1 eV."}, "notes": ["Carrier masses, by BoltzTraP2 on the DFT code's bands in r²SCAN without spin–orbit coupling, whose gap is 3.82 eV. They are averaged over the carriers in all of a band edge's valleys at 300 K, with one relaxation time. Below, k is in the reciprocal axes of the conventional cell. The figures in these notes are only a guide, and aren't given as values.", "The remaining notes are on the crystal's structure and ground state.", "The gap in r²SCAN is typically 20 to 30% too narrow, by our tests.", "With spin–orbit coupling a gap in r²SCAN is usually too narrow, so it needn't be nearer the real one than the gap without."], "caution": "Some of these results are doubtful; see the notes after them.", "structure": {"cell": {"a": 8.008, "b": 5.873, "c": 11.26}, "sites": [["Tl", "4c", 0.0156, 0.25, 0.2226], ["Tl", "4c", 0.3251, 0.25, 0.9184], ["Se", "4c", 0.2932, 0.25, 0.5712], ["O", "4c", 0.2541, 0.25, 0.4265], ["O", "4c", 0.4951, 0.25, 0.5986], ["O", "8d", 0.2074, 0.0176, 0.6275]], "relaxed_in": "r²SCAN", "starting_structure": "a calculated one from the Materials Project"}, "values": {"electron_mass_mₑ": null, "hole_mass_mₑ": null}, "ground_state": {"method": "r²SCAN", "program": "dft", "energy_above_hull_meV_per_atom": 0, "magnetic_order": "none"}, "notes_on_the_results": {"notes": ["Electrons, whose edge lies at a point near k = (0.45, 0.27, 0): 0.54 mₑ along a, 0.70 along c and 2.15 along b, with a harmonic mean of 0.80. Their band comes within 0.02 eV of that edge at a point near k = (0.36, 0, 0), where the gap counts as direct. Their density-of-states mass, with all bands and valleys, is 2.68 mₑ. At the edge's own wavevector, the next band lies 0.04 eV higher. Among the states within 0.1 eV of the edge, that vertical distance falls to zero.", "Holes, whose edge lies at a point near k = (0.36, 0, 0): 1.83 mₑ along c, 2.02 along a and 6.79 along b, with a harmonic mean of 2.52. Their density-of-states mass, with all bands and valleys, is 3.98 mₑ. At the edge's own wavevector, the next band lies 0.14 eV lower. Among the states within 0.1 eV of the edge, that vertical distance falls to zero.", "The interpolation failed our checks on a uniform k-mesh of 108 points, so these masses are from one of 700, with any finer points near the band edges.", "These masses aren't settled, since they fail our usual checks: an interpolated band edge lies 16 meV from the calculated one.", "The remaining notes are on the crystal's structure and ground state.", "The ground state's band edges weren't searched for again with spin–orbit coupling, so its gap with that may be too wide."]}, "run_times": {"this_property": ["r²SCAN single point with band energies, 33 runs (28 atoms, 16 k-points): from 12 s (bands at 28 k-points) to 2.1 min (bands at 855 k-points) on 16 vCPUs (AMD EPYC), summing to 40 min.", "r²SCAN single point with band energies, 3 runs (28 atoms, 16 k-points, bands at 2 k-points): 13 to 21 s each on 4 vCPUs (Intel Xeon), summing to 49 s.", "BoltzTraP2, band interpolation and Boltzmann transport (28 atoms, 12 bands, 668 irreducible k-points): 20 s on 4 vCPUs (AMD EPYC).", "BoltzTraP2, band interpolation and Boltzmann transport, 2 runs (28 atoms, 12 bands): 50 s (1,847 irreducible k-points) and 5.5 min (5,093 irreducible k-points) on 32 vCPUs.", "Together these used 14 vCPU-hours."]}}